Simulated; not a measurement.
{"formula": "Mg2In3Sn3", "space_group": "Pmmm", "property": "plasma frequency and Fermi velocity", "method": {"name": "r²SCAN", "program": "The DFT code and BoltzTraP2 26.3.1", "known_error": "In our tests on 28 metals, its plasma frequencies missed the measured ones by 13% in the median and were mostly too high, most of all in the magnets Fe and FeSn, at 1.7 and 2.6 times the measured."}, "notes": ["BoltzTraP2 interpolated the bands from 8514 irreducible k-points. The sums over the Fermi surface are at 300 K, without spin–orbit coupling. The plasma frequency is Drude's, unscreened. All electrons are taken to have one mean free path λ, which isn't calculated. Correlations that make electrons heavier are left out.", "The remaining notes are on the crystal's structure and ground state.", "r²SCAN puts grey tin, the reference for Sn, about 0.1 eV per atom too far below white tin, the metal (against the real difference in Mehl et al., arXiv:2010.07168). So a metal's formation energy can be about 0.1 eV too high for each Sn atom, as our fit to measured intermetallics also finds, with a wide scatter. That changes its energy above the hull only where elemental Sn is a competing phase."], "values": {"plasma_frequency_eV": 7.88, "rms_fermi_velocity_1e5_m_per_s": 12.1, "resistivity_times_mean_free_path_1e-16_ohm_m2": 10.1, "lowest_plasma_frequency_eV": 7.42, "highest_plasma_frequency_eV": 8.37, "resistivity_times_mean_free_path_along_best_axis_1e-16_ohm_m2": 8.93, "resistivity_times_mean_free_path_along_worst_axis_1e-16_ohm_m2": 11.6}, "structure": {"cell": {"a": 4.48, "b": 5.054, "c": 8.83}, "sites": [["Mg", "2q", 0, 0, 0.2495], ["In", "1e", 0, 0.5, 0], ["In", "2t", 0.5, 0.5, 0.2479], ["Sn", "1b", 0.5, 0, 0], ["Sn", "1d", 0.5, 0, 0.5], ["Sn", "1g", 0, 0.5, 0.5]], "relaxed_in": "r²SCAN", "starting_structure": "a calculated one from the Alexandria database"}, "ground_state": {"method": "r²SCAN", "program": "dft", "energy_above_hull_meV_per_atom": 106, "magnetic_order": "none"}, "notes_on_the_results": {"notes": ["The plasma frequency is 8.37 eV along b, 7.82 along a and 7.42 along c, with a root mean square of 7.88. On their own k-mesh, these sums have 0.41 states per eV and atom at the Fermi level.", "The resistivity times λ is 8.93 × 10⁻¹⁶ Ω m² along b, 10.2 along a and 11.6 along c, with a harmonic mean of 10.1."]}, "run_times": {"this_property": ["r²SCAN single point with band energies (8 atoms, 252 k-points, bands at 80 k-points): 20 s on 4 vCPUs (AMD EPYC).", "r²SCAN single point with band energies, 14 runs (8 atoms, 252 k-points): from 7 s (bands at 195 k-points) to 37 s (bands at 2,129 k-points) on 16 vCPUs (AMD EPYC), summing to 4.9 min.", "BoltzTraP2, band interpolation and Boltzmann transport, 5 runs (8 atoms, 7 bands): from 10 s (80 irreducible k-points) to 61 s (3,120 irreducible k-points) on 4 vCPUs (AMD EPYC), summing to 1.9 min.", "BoltzTraP2, band interpolation and Boltzmann transport (8 atoms, 7 bands, 8,514 irreducible k-points): 5.7 min on 32 vCPUs (AMD EPYC).", "Together these used 4.5 vCPU-hours."]}}